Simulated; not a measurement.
{"property": "capture of carriers at a defect's level", "host": "silicon", "formula": "Si", "space_group": "Fd-3m", "defect": "C on a site of Si next to Zn on a site of Si", "symbol": "C_Si–Zn_Si", "level": "(0/-1)", "series": ["Capture at the levels of C_Si–Zn_Si in silicon", "Capture at the (0/-1) level of C_Si in silicon, alone and with a neighbouring defect", "Capture at the (0/-1) level of Zn_Si in silicon, alone and with a neighbouring defect"], "method": "Every value is calculated by DFT, and not measured, in our plane-wave PAW DFT code. Each is under its method's name: the screened hybrid HSE06; DD-r²SCAN, which is r²SCAN with a share of 1/ε∞ = 0.089 of unscreened exact exchange; the middle-range hybrid HISS; or plain r²SCAN, whose gap is too narrow. The cell has 216 sites, on r²SCAN's lattice, with a shifted 2×2×2 k-mesh and smooth cutoffs centred on 390 eV (HSE06, DD-r²SCAN, HISS and r²SCAN). Each charge's start came from a search of many sites, shapes and spins in r²SCAN and HSE06, on an earlier build. HSE06 relaxed those starts. To find two states that a downhill path joins, one charge's structure is then given the other charge and relaxed. Each method relaxed both states at those spins, and followed each along the line through the minima, with closed shells kept unpolarised. Lower electronic states were searched for at both minima's structures, and not at the other points. The points take a looser SCF tolerance than the default, which moved a test's energy by under 0.2 meV. Where the carrier leaves its orbital on the defect, the difference of the two curves is extended as a straight line. Levels have Kumagai and Oba's correction (Phys. Rev. B 89, 195205), and count from that method's own band edges. Cross-sections follow Alkauskas, Yan and Van de Walle (Phys. Rev. B 90, 075202), on each method's anharmonic curves. All take HSE06's electron–phonon coupling with the bands within 26 meV of the edge, uncorrected for the cell's charge, and a point charge's Sommerfeld factor at HSE06's harmonic mean mass. That analysis is by our own code. There is no spin–orbit coupling, dispersion term, vibrational entropy or narrowing of the gap by vibrations.", "lab_check": {"result": "This kind missed most of the marks that were set before it was compared with measurements. Only its levels passed. The figures are HSE06's, mostly for Si, Ge and GaN, and no gate oxide or silicon nitride was checked.", "levels": "Passed in HSE06 and DD-r²SCAN, and missed in the other two. 55 of 57 were found, and missed by 0.13 eV on average (10% of the gap), and by up to 0.67. DD-r²SCAN's missed by 0.13, HISS's by 0.18 and r²SCAN's by 0.28. Differences within a host missed by 0.14 eV, which is 90% of their mean size, though those over 0.2 eV had the right sign in 93% of pairs. The only three in oxides (Ga₂O₃ and ZnO) were all about 0.4 eV too shallow (34 to 71% of their depth). HSE06's gaps of GaN and AlN are 8% too narrow, and the other hybrids' 5 to 16% too wide. Oxides' gaps may be further off.", "relaxation_energies": "Missed. 20 were too large by 0.17 eV on average (53% of the measured mean), as an offset and not a factor, and the other hybrids' were larger still. In GaN about 0.07 eV of that comes from how the measured ones are defined. Changes within a host were good to 28%, and those over 0.1 eV had the right sign in 96% of pairs. Ten phonon energies were 37% too low, largely as they leave out the ions beyond the cell.", "light": "Missed. All 16 energies were too low, by 0.45 eV on average (17%; DD-r²SCAN's missed by 12% and HISS's by 11%) and by up to 1.3 in ZnO, though changes over 0.2 eV within a host all had the right sign. Ten widths in GaN were within 11% on average, but their order was unreliable.", "cross_sections": "Missed badly. 30 of 44 got a value. The 16 that release under three times their relaxation energy were off by a median factor of 10, and by up to 10⁵. The other 14 were off by a median factor of about 6,000, and by up to 10¹⁰ or more, nearly all too low, as were all 7 at attractive centres.", "barriers": "Missed. The cross-sections' own had a value for only 11, which missed by 0.02 eV on average, or as much as their size. Of the 16 classical barriers on the curves, 8 were under 0.1 eV, and the rest were 0.12 to 2.3 eV. So a high barrier or a small cross-section here doesn't show that the real capture is slow."}, "known_error": "A random sample, of 69 levels of 25 defects, was repeated in HSE06 in a cell about twice as large, at one k-point. In gaps over 2 eV the levels moved by 0.3% of the gap on average, the relaxation energies by 1.5% of their mean and the barriers by 5% of theirs. In narrower gaps those were 1.3%, 7% and 27%, the last mostly in a few cases. Cross-sections typically moved under twofold, but at worst by over 10⁵ (in Ge). By the later, fuller set of those repeats, about one in nine distances between the minima, and one in seven Huang–Rhys factors, moved by 10% or more. Searching 26 crossings in all coordinates changed their barriers by about 20% of their mean, and lowered 5 by over 0.1 eV. In a small cell, VASP's HSE06 repeated 172 sums of the two relaxation energies to 0.3% of their mean in the wider gaps, and to 0.5% in the narrower. In one more it ended in another electronic state, and was 55% higher. A barrier that rests on an extended curve is rough. Searching 61 defects again, with three times the random moves, found a lower state at 7 of their 183 stable charges (4%).", "definitions": "Q is the mass-weighted distance along the straight line from the higher charge's minimum (x = 0) to the lower's (x = 1). A charge's relaxation energy is its energy at the other's structure above its own minimum. Its phonon energy is from the cell's curvature along Q about that minimum, and its Huang–Rhys factor counts the phonons in its relaxation. A barrier on the curves is the least classical energy at which the two states meet, with the carrier at its band's edge. Tunnelling or a crossing off the line can make a real activation energy far lower, and a repulsive centre's field adds to it. Marcus's is (released − λ)²/4λ, for the mean relaxation energy λ, where the two are within twofold. A capture is inverted if it releases more than the final charge's relaxation energy. Light's energies are vertical ones, between the level and that band's edge. They're given where they lie in the gap and both charges keep the carrier on the defect, and don't show that it glows. A width is at half height, for a Gaussian. It takes one vibration along the line for all those in the cell, and so is narrower than they would give wherever soft and stiff ones both take part. A cross-section is for direct capture by many phonons alone, into one final structure, and is the coefficient over √(3kT/m), with the density-of-states mass. It leaves out capture through excited or hydrogen-like states, other vibrations, Auger capture and light, so a real one can be far larger. The carrier is taken to be in its band, though many oxides trap holes by themselves. A host's atom between the sites, with an empty site beside it, has sometimes just swung aside by about 1 Å, with its bonds whole. A small v is a vacancy.", "notes_with_values_in_HSE06_unless_they_name_another_method": ["Some of these results are doubtful; see the notes after them."], "band_gap_eV": {"HSE06": 1.14, "DD-r²SCAN": 1.15, "HISS": 1.42, "r²SCAN": 0.77}, "level_above_valence_band_eV": {"HSE06": 0.35, "DD-r²SCAN": 0.33, "HISS": 0.51, "r²SCAN": 0.17}, "distance_between_the_minima_u½Å": {"HSE06": 1.47, "DD-r²SCAN": 1.4, "HISS": 1.61, "r²SCAN": 1.18}, "longest_move_of_an_atom_Å": {"HSE06": 0.1, "DD-r²SCAN": 0.09, "HISS": 0.11, "r²SCAN": 0.07}, "states": [{"charge": 0, "net_spin_μB": 2, "structure_in_HSE06": "One Zn lies 0.51 Å from a 4-fold site of Si, with 1 C at 2.08 Å and 6 Si at 2.56 to 3.21 Å. One C lies on a 4-fold site of Si, with 3 Si at 1.95 Å and 1 Zn at 2.08 Å. Those two atoms are 2.08 Å apart.", "relaxation_energy_eV": {"HSE06": 0.14, "DD-r²SCAN": 0.12, "HISS": 0.19, "r²SCAN": 0.06}, "phonon_energy_meV": {"HSE06": 23, "DD-r²SCAN": 23, "HISS": 24, "r²SCAN": 21}, "Huang_Rhys_factor": {"HSE06": 6.1, "DD-r²SCAN": 5.3, "HISS": 7.9, "r²SCAN": 3.0}}, {"charge": -1, "net_spin_μB": 1, "structure_in_HSE06": "One Zn lies 0.48 Å from a 4-fold site of Si, with 1 C at 2.12 Å and 3 Si at 2.44 to 2.61 Å. One C lies on a 4-fold site of Si, with 3 Si at 1.93 to 1.94 Å and 1 Zn at 2.12 Å. Those two atoms are 2.12 Å apart.", "relaxation_is_a_rough_one_from_an_extended_curve_in": "r²SCAN", "relaxation_energy_eV": {"HSE06": 0.16, "DD-r²SCAN": 0.15, "HISS": 0.21, "r²SCAN": 0.08}, "phonon_energy_meV": {"HSE06": 26, "DD-r²SCAN": 26, "HISS": 27, "r²SCAN": 24}, "Huang_Rhys_factor": {"HSE06": 6.3, "DD-r²SCAN": 5.8, "HISS": 7.8, "r²SCAN": 3.2}}], "electron_capture": {"reaction": "C_Si–Zn_Si(0) + e⁻ → C_Si–Zn_Si(-1)", "centre": "neutral", "energy_released_eV": {"HSE06": 0.79, "DD-r²SCAN": 0.82, "HISS": 0.92, "r²SCAN": 0.61}, "barrier_rests_on_an_extended_curve_in": "HSE06, DD-r²SCAN, HISS and r²SCAN", "barrier_on_the_curves_eV": {"HSE06": 0.51, "DD-r²SCAN": 0.61, "HISS": 0.46, "r²SCAN": 1.2}, "Marcus's_barrier_eV": {"HSE06": 0.67, "DD-r²SCAN": 0.84, "HISS": 0.64, "r²SCAN": 1.05}, "emitted_light_eV": {"HSE06": 0.63, "DD-r²SCAN": 0.67, "HISS": 0.7}, "its_width_at_0_K_eV": {"HSE06": 0.15, "DD-r²SCAN": 0.15, "HISS": 0.18}, "absorbed_light_that_frees_the_carrier_eV": {"HSE06": 0.93, "DD-r²SCAN": 0.94, "HISS": 1.1, "r²SCAN": 0.67}, "doubts_on_the_cross_section": "In HSE06 the capture releases over three times its relaxation energy, where one vibration gives far too little, and other routes usually take over.", "direct_multiphonon_cross_section_at_300_K_cm²": {"HSE06": 7.4e-22, "DD-r²SCAN": 5.6e-23, "HISS": 1.6e-21, "r²SCAN": "under 1e-24"}, "its_range_among_the_hybrids_in_decades": 1.5, "in_HSE06": {"coupling_eV_per_u½Å": 0.005, "coupling_taken_at": "C_Si–Zn_Si(-1)", "Sommerfeld_factor_at_300_K": 1.0, "coefficient_at_300_K_cm³_per_s": 1.5e-14, "cross_section_cm²": {"150 K": 2.8e-24, "450 K": 2.4e-20}, "its_activation_energy_near_300_K_eV": 0.23}}, "hole_capture": {"reaction": "C_Si–Zn_Si(-1) + h⁺ → C_Si–Zn_Si(0)", "centre": "attractive", "energy_released_eV": {"HSE06": 0.35, "DD-r²SCAN": 0.33, "HISS": 0.51, "r²SCAN": 0.17}, "barrier_rests_on_an_extended_curve_in": "HSE06, DD-r²SCAN, HISS and r²SCAN", "barrier_on_the_curves_eV": {"HSE06": 0.1, "DD-r²SCAN": 0.13, "HISS": 0.17, "r²SCAN": 0.08}, "Marcus's_barrier_eV": {"HSE06": 0.06, "DD-r²SCAN": 0.07, "HISS": 0.12, "r²SCAN": 0.04}, "emitted_light_eV": {"HSE06": 0.21, "DD-r²SCAN": 0.21, "HISS": 0.32, "r²SCAN": 0.1}, "its_width_at_0_K_eV": {"HSE06": 0.13, "DD-r²SCAN": 0.11, "HISS": 0.16, "r²SCAN": 0.07}, "absorbed_light_that_frees_the_carrier_eV": {"HSE06": 0.51, "DD-r²SCAN": 0.48, "HISS": 0.72}, "no_cross_section": "No usable electron–phonon coupling was obtained."}, "agreement_between_methods": {"the_level_lies": {"in the gap's lower half": "HSE06, DD-r²SCAN, HISS and r²SCAN"}, "the_lower_barrier_on_the_curves_is": {"the hole's": "HSE06, DD-r²SCAN, HISS and r²SCAN"}, "the_electron's_capture_is": {"inverted": "HSE06, DD-r²SCAN, HISS and r²SCAN"}, "the_hole's_capture_is": {"inverted": "HSE06, DD-r²SCAN, HISS and r²SCAN"}, "range_of_λ_among_the_hybrids_as_percent_of_its_mean": 39}, "atoms_in_HSE06": {"orbital_that_takes_the_carrier": "By Löwdin's projections at x = 0.5 and one k-point, which can make like atoms differ, it has 24% on Si6 (mostly p) and 24% on Si4 (mostly p), and 17% on the half of the atoms that is furthest from the defect.", "bonds_and_near_distances_that_change_most_Å_from_0_to_-1": ["Si6–Zn1 2.563 → 2.443", "Si4–Zn1 2.562 → 2.444", "Si5–Zn1 2.562 → 2.608", "Zn1–C1 2.079 → 2.117", "Si9–Si8 2.372 → 2.344", "Si10–Si7 2.372 → 2.344"], "columns": "atom | place at x = 0, in Å from the defect's middle | move to x = 1, in Å | moments at x = 0 and 1, in μB", "nearest_atoms": ["Zn1 | -0.60 0.60 -0.60 | 0.01 -0.01 -0.08 | 0.25 0.12", "C1 | 0.60 -0.60 0.60 | 0.00 0.00 0.00 | 0.01 0.01", "Si1 | 1.67 0.63 1.67 | -0.01 0.01 -0.02 | 0.01 0.00", "Si2 | -0.63 -1.67 1.67 | -0.01 0.01 -0.02 | 0.01 0.00", "Si3 | 1.67 -1.67 -0.63 | -0.01 0.01 0.00 | 0.01 0.01", "Si4 | 0.44 2.26 -2.26 | 0.00 -0.01 0.10 | 0.26 0.06", "Si5 | -2.26 2.26 0.44 | 0.00 0.00 0.00 | 0.26 0.28", "Si6 | -2.26 -0.44 -2.26 | 0.01 0.00 0.10 | 0.26 0.06", "Si7 | 1.81 3.59 -0.89 | 0.04 0.04 -0.03 | 0.05 0.00", "Si8 | -3.59 -1.81 -0.89 | -0.04 -0.04 -0.03 | 0.05 0.00", "Si9 | -4.97 -3.18 -2.25 | -0.03 -0.03 0.00 | 0.03 0.00", "Si10 | 3.18 4.97 -2.25 | 0.03 0.03 0.00 | 0.03 0.00"]}, "curves_in_HSE06": {"columns": "x | Q in u½Å | the cell's energy in eV above its own minimum, of C_Si–Zn_Si(0) | of C_Si–Zn_Si(-1). Brackets mark a point that the curve leaves out, as one charge's electrons are changing their state there or before it, and a dash one that wasn't obtained.", "points": ["-4.70 | -6.91 | 2.574 | –", "-3.34 | -4.90 | 1.376 | –", "-2.11 | -3.09 | 0.580 | –", "-0.99 | -1.45 | 0.134 | (0.335)", "0.00 | 0.00 | 0.000 | 0.165", "0.25 | 0.37 | 0.009 | 0.094", "0.50 | 0.73 | 0.036 | 0.042", "0.75 | 1.10 | 0.080 | 0.011", "1.00 | 1.47 | 0.142 | 0.000", "1.91 | 2.80 | (0.449) | 0.148", "2.81 | 4.13 | (0.924) | 0.611", "3.72 | 5.46 | – | 1.404", "4.67 | 6.86 | – | 2.593"]}, "repeats": {"HSE06_in_64_sites_at_one_k_point": "A carrier spread over the cell.", "HSE06_in_512_sites_at_one_k_point": {"level_above_valence_band_eV": 0.33, "distance_u½Å": 1.58, "relaxation_energies_eV": [0.15, 0.17], "barriers_eV": {"hole": 0.07}, "cross_sections_at_300_K_cm²": {"electron": 5.5e-24, "hole": 5.2e-14}}, "electron's_barrier_in_HSE06_by_a_search_in_all_coordinates_eV": "It was cut short, and gave no result."}, "host_crystal": {"primitive_cell_Å": ["0.0000 2.7221 -2.7221", "-2.7221 -2.7221 0.0000", "0.0000 2.7221 2.7221"], "supercell_matrix": [[-3, -6, -3], [-3, 0, 3], [-3, 0, -3]], "nearest_image_Å": 16.3, "means_over_directions_in_HSE06": {"optical_permittivity": 11.22, "static_permittivity": 11.2}, "masses_of_one_band_and_valley_in_HSE06": {"electron": {"density_of_states": 0.32, "harmonic_mean": 0.26}, "hole": {"density_of_states": 0.57, "harmonic_mean": 0.22}}}, "notes_on_the_results": {"notes_with_values_in_HSE06_unless_they_name_another_method": ["C_Si–Zn_Si(0) has parallel spins that are shared among several atoms, which a hybrid's single determinant may favour too much.", "In r²SCAN part of the carrier's orbital lies far from the defect's middle, so its values may depend on the cell's size."]}, "run_times": ["HSE06 relaxation and search for lower electronic states in our DFT code, 3 runs (216 atoms): 45 to 83 s each on one H200.", "HSE06 in our DFT code: both charges' relaxations, the points of both curves, and the searches for lower electronic states, 3 runs (64 to 512 atoms): 114 to 1,244 s each on one H200.", "HSE06 relaxation of the perfect supercell, and band edges in the primitive cell, in our DFT code, 3 runs (64 to 512 atoms): 14 to 19 s each on one H200.", "HSE06 electron–phonon couplings with the band edges in our DFT code, 2 runs (216 to 512 atoms): 214 to 1,526 s each on one H200.", "DD-r²SCAN in our DFT code: both charges' relaxations, the points of both curves, and the searches for lower electronic states (216 atoms): 588 s on one H200.", "DD-r²SCAN relaxation of the perfect supercell, and band edges in the primitive cell, in our DFT code (216 atoms): 20 s on one H200.", "HISS in our DFT code: both charges' relaxations, the points of both curves, and the searches for lower electronic states (216 atoms): 505 s on one H200.", "HISS relaxation of the perfect supercell, and band edges in the primitive cell, in our DFT code (216 atoms): 29 s on one H200.", "r²SCAN in our DFT code: both charges' relaxations, the points of both curves, and the searches for lower electronic states (216 atoms): 2,794 s on 32 vCPUs (AMD EPYC).", "r²SCAN relaxation of the perfect supercell, and band edges in the primitive cell, in our DFT code (216 atoms): 44 s on 32 vCPUs (AMD EPYC).", "HSE06 search for the two states' crossing in all coordinates, in our DFT code, 2 runs (216 atoms): 1,828 to 5,149 s each on one H200."]}